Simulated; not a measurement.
{"formula": "BaSn4", "space_group": "Cmcm", "property": "optical response and colour of a metal", "method": {"name": "r²SCAN", "program": "dft", "known_error": "In our tests on 21 metals, its reflectance near 633 nm missed the measured one by 4 percentage points in the median, but by 19 to 28 in copper, TiN and AuAl₂, and in an earlier test by 38 in VN."}, "notes": ["The spectrum is that of independent particles, without local fields or spin–orbit coupling. The free electrons' damping isn't calculated, but taken as 0.1 eV. The transitions between bands are smeared by 0.1 eV, and their lifetimes, which would smooth peaks and dips, are left out.", "A reflectance is a flat surface's at normal incidence, and the colour is that of its mirror reflection in daylight. They and ε are means over polarisations. The film is free-standing and has that mean ε, and the sunlight is AM1.5G. The sphere is far smaller than the wavelength, and a value for a range is a mean over photon energy.", "The lowest plasmon is taken as the first energy at which ε₁ rises through zero with an ε₂ under 2, or under 5 if that zero is sharp. The strongest peak of energy loss can lie far higher. Over 8 eV ε₁ often grazes zero, so the plasmon can be many eV wide, and another zero could have counted. Its energy hasn't been tested against measurement.", "The remaining notes are on the crystal's structure and ground state.", "r²SCAN puts grey tin, the reference for Sn, about 0.1 eV per atom too far below white tin, the metal (against the real difference in Mehl et al., arXiv:2010.07168). So a metal's formation energy can be about 0.1 eV too high for each Sn atom, as our fit to measured intermetallics also finds, with a wide scatter. That changes its energy above the hull only where elemental Sn is a competing phase."], "structure": {"cell": {"a": 4.64, "b": 17.708, "c": 7.469}, "sites": [["Ba", "4c", 0, 0.3879, 0.25], ["Sn", "4a", 0, 0, 0], ["Sn", "4c", 0, 0.5912, 0.25], ["Sn", "8f", 0, 0.1943, 0.0563]], "relaxed_in": "r²SCAN", "starting_structure": "a calculated one from the Alexandria database"}, "values": {"unscreened_plasma_energy_of_free_electrons_eV": 4.98, "least_unscreened_plasma_energy_over_polarisations_eV": 4.57, "polarisation_of_plasmon_and_onset": "along a", "lowest_plasmon_eV": 11.99, "interband_onset_eV": null, "reflectance_percent": {"450 nm": 69, "550 nm": 72, "633 nm": 73, "650 nm": 74}, "permittivity_at_633_nm": {"ε1": -18, "ε2": 19}, "interband_ε2": {"0.5 eV": 123, "0.75 eV": 67, "1 eV": 56, "1.25 eV": 40, "1.5 eV": 32, "2 eV": 18, "3 eV": 9.8, "5 eV": 4.6}, "plasmonic_quality_−ε1/ε2_at_633_nm": 0.94, "colour_CIELAB": {"L*": 88, "a*": 0, "b*": 3, "C*": 3}, "sunlight_absorbed_by_an_opaque_piece_percent": 26, "daylight_through_a_10_nm_film_percent": 22, "width_of_hyperbolic_range_eV": 0.0, "absorption_of_a_small_sphere_in_water_um2_per_um3": {"400 to 700 nm": 13, "700 to 1350 nm": 3.1}, "mean_interband_ε2_from_800_to_2500_nm": 57}, "ground_state": {"method": "r²SCAN", "program": "dft", "energy_above_hull_meV_per_atom": 97, "magnetic_order": "none"}, "notes_on_the_results": {"notes": ["The free electrons' plasma energy is 4.98 eV (5.7 along a, 4.6 along b and 4.6 along c). The plasmon is given for light polarised along a, where the crystal conducts best. With the transitions between bands, the lowest plasmon lies at 11.99 eV, where that polarisation's ε₁ rises through zero and ε₂, with the free electrons' part, is 0.33.", "For light polarised along a, the ε₂ of the transitions between bands is already over 1 at 0.3 eV, the lowest energy that is looked at, so no onset is given. A clear window, in which it stays under 1 just above the plasmon, is looked for only where the plasmon lies under 5 eV.", "At 633 nm, by axis, ε is −24 + 16i along a, −25 + 22i along b and −6.2 + 20i along c. Depending on the polarisation, it reflects 81% along a, 78% along b and 60% along c, a contrast of 21 points.", "The absorption of a small sphere of it in water has no strong, clear peak between 0.5 and 5 eV, but rises to 124 μm² per μm³ by 5 eV. The sphere's plasmon needs ε₁ near −3.5 and a small ε₂."]}, "run_times": {"this_property": ["r²SCAN single point with independent-particle optics (10 atoms, 200 k-points, 100-point k-mesh for the optics, 160 bands, k·p interpolation between the k-points): 2.2 min on 4 vCPUs (AMD EPYC)."]}}